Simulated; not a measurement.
{"material": "amorphous P₀.₇Al₀.₃O₂.₂ on GaN", "family": "amorphous insulators on GaN and silicon carbide", "design": {"channel": "GaN", "host": "P", "guest": "Al", "share": 0.3, "nitrogen": 0}, "what": "one cell of amorphous P₀.₇Al₀.₃O₂.₂", "formula": "Al11O79P25", "method": "Quenched from the melt with the learned potential PET-MAD, which also gave the vibrations, and relaxed with its cell in r²SCAN (our DFT code). The gap with vibrations is from one snapshot, so its difference from the gap at rest is noisy. A gap is at Γ. It passes over one filled level for every 20 anions, and up to as many empty ones that are spread over fewer than ten atoms. The optical permittivity is from r²SCAN in VASP.", "check_against_measurements": {"summary": "Barriers for holes were compared with 18 photoemission values from three groups, mostly of simple oxides on GaN. A change of insulator within one group's values was 0.63 eV off, against 1.03 eV for predicting no change, but among the metal oxides alone it was hardly better than predicting no change. Barriers for electrons failed the same check (1.6 eV off, no better than no change), and oxynitrides, the interface's own dipole and the other properties are unchecked.", "properties": {"barrier for holes": {"bar": "missed, with an error in a change of 0.63 eV, where 0.5 was allowed and predicting no change gives 1.03", "least_change_taken_as_resolved": "0.65 eV"}}, "failed": {"barrier for electrons": "an error in a change of 1.63 eV, against a bar of 0.50 and 1.60 for predicting no change"}}, "known_limit": "Against 12 measured cases on GaN and SiC, ten of this method's conduction edges were within about 0.8 eV, as often high as low. MgO's was about 3 eV too low, and that of an oxide of Al and Ti 1.5 eV too high. So a change in the barrier for electrons between insulators was no better than predicting none.", "caveats": ["By our own rule, a cell is partly crystallised if its cations' strongest Bragg peak is over half a perfect crystal's. Glassy ones have 0.15 to 0.4 of it, and some lie between.", "The hybrid's gaps of these glasses can miss those of real films by about 2 eV either way. Silica's is 9.9 eV against a measured 8.9 (Afanas'ev and Stesmans, 2000), and MgO's barriers on GaN are 2.3 eV for holes and 0.1 for electrons, against a measured 1.2 and 2.8 (Supardan and colleagues, 2019)."], "quench_ps": 13.8, "partly_crystallised": false, "density_g_cm3": 2.018, "optical_permittivity_zz": 1.929, "gap_ev": {"r2scan": 5.444, "hse06": 6.556, "dielectric_dependent_pbe0": 10.168, "dielectric_dependent_pbe0_with_vibrations": 9.626}, "cations": {"Al": {"anions_around": 4.273, "median_bond_angstrom": 1.769}, "P": {"anions_around": 4.0, "median_bond_angstrom": 1.539}}, "largest_force_left_ev_angstrom": 0.022, "structure_from_learned_potential": {"lattice_angstrom": [[12.443, 0.0, 0.0], [0.0, 12.443, 0.0], [0.0, 0.0, 12.443]], "sites_fractional": [["Al", 0.7887, 0.1491, 0.6769], ["O", 0.3981, 0.2427, 0.9905], ["O", 0.4514, 0.7179, 0.6036], ["O", 0.6591, 0.3548, 0.2756], ["O", 0.3724, 0.3791, 0.642], ["O", 0.6748, 0.5943, 0.2562], ["Al", 0.3528, 0.69, 0.2581], ["Al", 0.625, 0.3722, 0.8697], ["O", 0.846, 0.4988, 0.231], ["P", 0.2744, 0.9544, 0.4797], ["O", 0.1506, 0.81, 0.2226], ["O", 0.1554, 0.4201, 0.1605], ["P", 0.8886, 0.3911, 0.2775], ["O", 0.588, 0.9071, 0.8526], ["O", 0.4803, 0.6357, 0.2989], ["O", 0.8672, 0.051, 0.6076], ["O", 0.8332, 0.363, 0.3826], ["O", 0.6137, 0.8118, 0.678], ["O", 0.0035, 0.9077, 0.5639], ["O", 0.0592, 0.0858, 0.6429], ["P", 0.7894, 0.6098, 0.2053], ["Al", 0.0598, 0.4801, 0.7855], ["O", 0.2718, 0.5827, 0.2139], ["O", 0.2135, 0.4198, 0.3316], ["Al", 0.672, 0.5227, 0.585], ["P", 0.8092, 0.0894, 0.929], ["O", 0.0839, 0.4231, 0.9151], ["O", 0.5664, 0.8394, 0.4869], ["O", 0.156, 0.4332, 0.7028], ["O", 0.4035, 0.7992, 0.1777], ["O", 0.2773, 0.1011, 0.916], ["O", 0.6828, 0.2575, 0.4571], ["O", 0.2395, 0.873, 0.5615], ["O", 0.0151, 0.2747, 0.0279], ["P", 0.5639, 0.6404, 0.2087], ["P", 0.2985, 0.227, 0.9216], ["O", 0.0083, 0.4188, 0.3046], ["O", 0.0953, 0.7875, 0.4225], ["O", 0.0754, 0.6204, 0.7956], ["P", 0.1195, 0.3595, 0.2688], ["P", 0.4653, 0.4375, 0.695], ["O", 0.423, 0.5396, 0.749], ["P", 0.1806, 0.112, 0.6282], ["O", 0.7807, 0.1055, 0.8121], ["O", 0.2934, 0.9088, 0.8554], ["O", 0.7333, 0.0114, 0.9833], ["P", 0.5199, 0.1936, 0.0155], ["Al", 0.8816, 0.3003, 0.0514], ["O", 0.284, 0.7481, 0.3645], ["O", 0.9286, 0.0419, 0.9339], ["Al", 0.5246, 0.9585, 0.4205], ["P", 0.8318, 0.377, 0.7107], ["P", 0.5994, 0.1742, 0.5159], ["P", 0.2334, 0.0069, 0.8428], ["O", 0.3642, 0.3998, 0.1832], ["P", 0.5876, 0.7982, 0.8015], ["O", 0.5483, 0.4625, 0.6107], ["O", 0.4919, 0.2184, 0.5303], ["P", 0.9685, 0.994, 0.6377], ["P", 0.1432, 0.6929, 0.7238], ["P", 0.7676, 0.5216, 0.9804], ["O", 0.197, 0.2286, 0.6228], ["P", 0.5113, 0.8566, 0.1857], ["O", 0.6566, 0.4874, 0.9496], ["O", 0.1084, 0.2438, 0.2727], ["O", 0.8172, 0.5929, 0.8897], ["O", 0.8483, 0.7116, 0.7268], ["O", 0.6052, 0.0686, 0.4489], ["O", 0.7857, 0.4393, 0.6166], ["O", 0.9526, 0.9575, 0.7571], ["O", 0.6737, 0.4647, 0.4489], ["O", 0.2218, 0.0663, 0.5208], ["O", 0.6, 0.7662, 0.2035], ["O", 0.7456, 0.3549, 0.7985], ["O", 0.1332, 0.665, 0.6024], ["O", 0.3924, 0.9761, 0.4714], ["P", 0.9968, 0.9494, 0.8765], ["O", 0.2069, 0.2773, 0.9882], ["O", 0.5418, 0.9132, 0.0824], ["O", 0.5948, 0.2794, 0.9692], ["O", 0.8661, 0.2649, 0.6709], ["O", 0.5317, 0.1659, 0.1285], ["O", 0.5227, 0.096, 0.9375], ["O", 0.1063, 0.8111, 0.7187], ["O", 0.5153, 0.3704, 0.7861], ["O", 0.5342, 0.5988, 0.1035], ["O", 0.079, 0.2324, 0.837], ["O", 0.2409, 0.0547, 0.7224], ["O", 0.2617, 0.6884, 0.7593], ["O", 0.9923, 0.8464, 0.9281], ["O", 0.7679, 0.6005, 0.079], ["O", 0.5182, 0.9306, 0.2825], ["O", 0.6382, 0.6602, 0.5413], ["Al", 0.1088, 0.8022, 0.5649], ["P", 0.7653, 0.6543, 0.7853], ["O", 0.4831, 0.7405, 0.8168], ["O", 0.8418, 0.4288, 0.007], ["O", 0.1098, 0.0097, 0.8695], ["O", 0.9266, 0.4365, 0.7592], ["P", 0.2704, 0.4608, 0.2155], ["O", 0.2205, 0.9375, 0.3695], ["P", 0.088, 0.3021, 0.9328], ["Al", 0.2506, 0.3397, 0.6947], ["P", 0.1786, 0.8106, 0.3361], ["Al", 0.3941, 0.6726, 0.7281], ["O", 0.6855, 0.7363, 0.8516], ["O", 0.8784, 0.3064, 0.1926], ["O", 0.6635, 0.1511, 0.6205], ["O", 0.8142, 0.1937, 0.9915], ["Al", 0.5936, 0.9811, 0.9721], ["O", 0.8506, 0.7028, 0.2363], ["O", 0.3057, 0.2706, 0.8108], ["P", 0.6936, 0.3628, 0.3873], ["P", 0.5647, 0.7515, 0.5709], ["O", 0.6876, 0.5793, 0.7295]]}, "structure_after_r2scan": {"lattice_angstrom": [[12.297, -0.231, 0.1], [-0.231, 12.611, 0.178], [0.1, 0.178, 12.397]], "sites_fractional": [["Al", 0.7968, 0.1509, 0.6737], ["O", 0.4055, 0.2397, 0.9817], ["O", 0.4644, 0.7214, 0.6035], ["O", 0.6207, 0.3469, 0.2975], ["O", 0.3808, 0.3778, 0.6348], ["O", 0.6422, 0.5865, 0.2282], ["Al", 0.3207, 0.7049, 0.2424], ["Al", 0.6284, 0.3728, 0.8635], ["O", 0.8099, 0.4886, 0.2357], ["P", 0.2821, 0.9519, 0.4855], ["O", 0.1841, 0.7882, 0.2345], ["O", 0.1387, 0.414, 0.1647], ["P", 0.8643, 0.3872, 0.2775], ["O", 0.5964, 0.8993, 0.8546], ["O", 0.4461, 0.6309, 0.2519], ["O", 0.8751, 0.0532, 0.6089], ["O", 0.8094, 0.3478, 0.3826], ["O", 0.6293, 0.8131, 0.6786], ["O", 0.0004, 0.9038, 0.5698], ["O", 0.0708, 0.0756, 0.6444], ["P", 0.7665, 0.6011, 0.201], ["Al", 0.0696, 0.4718, 0.7823], ["O", 0.2394, 0.5894, 0.208], ["O", 0.19, 0.4304, 0.3372], ["Al", 0.6826, 0.5335, 0.5817], ["P", 0.8176, 0.0915, 0.9279], ["O", 0.097, 0.4149, 0.9119], ["O", 0.5843, 0.8489, 0.4882], ["O", 0.1614, 0.4269, 0.6943], ["O", 0.3945, 0.8218, 0.1842], ["O", 0.2804, 0.0992, 0.9155], ["O", 0.6506, 0.2773, 0.4916], ["O", 0.2361, 0.8751, 0.5698], ["O", 0.0181, 0.2764, 0.0372], ["P", 0.5439, 0.6539, 0.1784], ["P", 0.3016, 0.2237, 0.9188], ["O", 0.9838, 0.4254, 0.3018], ["O", 0.0962, 0.7867, 0.4282], ["O", 0.0862, 0.6091, 0.8008], ["P", 0.097, 0.3645, 0.2789], ["P", 0.4672, 0.4416, 0.6933], ["O", 0.4149, 0.5375, 0.7423], ["P", 0.1927, 0.1085, 0.6255], ["O", 0.7951, 0.1106, 0.8101], ["O", 0.3, 0.9107, 0.8576], ["O", 0.737, 0.012, 0.9802], ["P", 0.5253, 0.1872, 0.0071], ["Al", 0.8821, 0.3007, 0.0513], ["O", 0.2939, 0.7385, 0.3831], ["O", 0.9355, 0.0428, 0.9358], ["Al", 0.5353, 0.9633, 0.4225], ["P", 0.8366, 0.3814, 0.7004], ["P", 0.5891, 0.1671, 0.5359], ["P", 0.2403, 0.0058, 0.8423], ["O", 0.3488, 0.4185, 0.1902], ["P", 0.6008, 0.7937, 0.8027], ["O", 0.5564, 0.4734, 0.6138], ["O", 0.4763, 0.1818, 0.5689], ["P", 0.9708, 0.9907, 0.6414], ["P", 0.1484, 0.69, 0.7276], ["P", 0.7748, 0.519, 0.9753], ["O", 0.2052, 0.2245, 0.6165], ["P", 0.5098, 0.8675, 0.1908], ["O", 0.662, 0.4831, 0.9454], ["O", 0.0801, 0.2514, 0.2987], ["O", 0.8283, 0.5918, 0.884], ["O", 0.8658, 0.7154, 0.7218], ["O", 0.6051, 0.0818, 0.4493], ["O", 0.798, 0.4533, 0.6099], ["O", 0.9508, 0.9534, 0.7616], ["O", 0.6753, 0.475, 0.4468], ["O", 0.2337, 0.0646, 0.5172], ["O", 0.5881, 0.7719, 0.2118], ["O", 0.7455, 0.3564, 0.7861], ["O", 0.1348, 0.6656, 0.6063], ["O", 0.4023, 0.9677, 0.4793], ["P", 0.9973, 0.9491, 0.8809], ["O", 0.2113, 0.2691, 0.99], ["O", 0.5464, 0.9201, 0.0849], ["O", 0.6048, 0.2729, 0.96], ["O", 0.865, 0.2729, 0.6548], ["O", 0.5331, 0.1593, 0.1211], ["O", 0.5265, 0.0924, 0.9298], ["O", 0.104, 0.8027, 0.7263], ["O", 0.513, 0.3772, 0.7882], ["O", 0.5373, 0.6454, 0.0617], ["O", 0.074, 0.2254, 0.8461], ["O", 0.2543, 0.0559, 0.7206], ["O", 0.2693, 0.6952, 0.7573], ["O", 0.9881, 0.8486, 0.9382], ["O", 0.7742, 0.5956, 0.0723], ["O", 0.5267, 0.9405, 0.2849], ["O", 0.6524, 0.6703, 0.538], ["Al", 0.103, 0.8004, 0.5737], ["P", 0.779, 0.6576, 0.7816], ["O", 0.4968, 0.7289, 0.8166], ["O", 0.8477, 0.4278, 0.0018], ["O", 0.1144, 0.005, 0.8634], ["O", 0.9338, 0.432, 0.7556], ["P", 0.2497, 0.4705, 0.2178], ["O", 0.2331, 0.9295, 0.3733], ["P", 0.0916, 0.2963, 0.9376], ["Al", 0.2553, 0.3364, 0.6876], ["P", 0.1935, 0.8022, 0.3532], ["Al", 0.4018, 0.6716, 0.7269], ["O", 0.7016, 0.7367, 0.8498], ["O", 0.8599, 0.3066, 0.1909], ["O", 0.6666, 0.139, 0.6286], ["O", 0.8214, 0.1929, 0.9896], ["Al", 0.5967, 0.98, 0.9674], ["O", 0.8266, 0.6905, 0.243], ["O", 0.304, 0.2694, 0.8073], ["P", 0.6712, 0.3656, 0.4006], ["P", 0.58, 0.758, 0.5706], ["O", 0.6983, 0.5853, 0.7264]]}, "run_times": ["r²SCAN and HSE06 on the channel's crystal in our DFT code (4 atoms): 11 s on 16 vCPUs (Intel Xeon).", "melt, quench and vibrations of the glass with PET-MAD, 6 runs (115 atoms): 2,138 to 3,183 s each on 4 vCPUs (AMD EPYC).", "r²SCAN relaxation of the glass in our DFT code, 6 runs (115 atoms): 130 to 1,609 s each on 16 vCPUs (AMD EPYC, Intel Xeon).", "levels of the glass in our DFT code, once with HSE06 and twice with dielectric-dependent PBE0, 6 runs (115 atoms): 221 to 770 s each on 16 vCPUs (AMD EPYC, Intel Xeon).", "melt and quench of the insulator on the channel with PET-MAD, 10 runs (292 atoms): 754 to 2,223 s each on 16 vCPUs (AMD EPYC, Intel Xeon).", "r²SCAN relaxation of the stack in our DFT code, 10 runs (382 atoms): 511 to 1,239 s each on 16 vCPUs (AMD EPYC, Intel Xeon)."]}